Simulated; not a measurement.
{"formula": "CdZn4Te4Se", "space_group": "Imm2", "property": "point defect", "of": {"defect": "N on Se's site"}, "method": {"name": "r²SCAN+rVV10 supercell at one k-point, searched from several starting structures in PBEsol, corrected for its size, and set against HSE06's band edges", "program": "VASP 6.6.1, with our DFT code for the band edges and the permittivity, and pydefect 0.10.1 for the correction", "known_error": "Twenty-four acceptors' levels were 0.26 eV from measured ones on average, and mostly too deep; formation energies were 0.5 eV off for Schottky and Frenkel pairs, nearly all in halides, and a like calculation of neutral oxygen vacancies was 0.8 eV off."}, "notes": ["Charges from +1 to −1 were calculated, in a supercell of 50 atoms whose images lie 10.5 Å apart. There, at one mean-value k-point, away from Γ, VASP relaxed ten defect structures with PBEsol, and then, with r²SCAN+rVV10, the best at each charge that the defect held. A relaxation stops, often at its first step in the second functional, once it is predicted to gain under 4 meV more in the first or 8 meV in the second, and that gain is counted. One that runs out of steps may have up to 50 meV left. The size correction (after Kumagai and Oba) uses a static permittivity of 10.3.", "N₂ is taken as no richer than at 1000 K and 1 bar, and all else is at 0 K.", "Only the nearest neighbours are listed, so longer bonds may be left out.", "The remaining notes are on the crystal's structure and ground state.", "The gap in r²SCAN+rVV10 is typically 20 to 30% too narrow, by our tests.", "With spin–orbit coupling a gap in r²SCAN+rVV10 is usually too narrow, so it needn't be nearer the real one than the gap without."], "caution": "Some of these results are doubtful; see the notes after them.", "values": {"host_band_gap_eV": 2.03, "stable_charges": [0, -1], "transition_levels": [{"charges": "0/-1", "above_valence_band_eV": 0.04, "below_conduction_band_eV": 1.98, "kind": "shallow acceptor"}], "formation_energy_with_fermi_level_at_valence_band_top_eV": {"0": 2.61, "-1": 2.65}, "formation_energy_with_fermi_level_in_mid_gap_eV": 1.64, "growth_for_these_energies": {"favours_the_defect": "most", "chemical_potentials_from_elements_at_0_K_eV": {"N": -1.03, "Se": -1.62}, "in_equilibrium_with": ["the phases into which the crystal would decompose, in its place", "elemental Cd", "N₂ gas at 1000 K and 1 bar", "solid CdTe from the Materials Project", "solid ZnSe from the Materials Project", "solid ZnTe from the Materials Project"]}}, "structure": {"cell": {"a": 4.304, "b": 21.417, "c": 6.097}, "sites": [["Cd", "2a", 0, 0, 0], ["Zn", "4d", 0, 0.2029, 0.0334], ["Zn", "4d", 0, 0.4032, 0.0313], ["Te", "4d", 0, 0.1029, 0.2845], ["Te", "4d", 0, 0.3027, 0.2844], ["Se", "2b", 0, 0.5, 0.2459]], "relaxed_in": "r²SCAN+rVV10", "starting_structure": "a calculated one, made by putting other elements into a structure from the Materials Project or the Crystallography Open Database and relaxing it with the learned potential PET-OMat"}, "ground_state": {"method": "r²SCAN+rVV10", "program": "our DFT code", "energy_above_hull_meV_per_atom": 13, "magnetic_order": "none"}, "notes_on_the_results": {"notes": ["Aligned by the mean electrostatic potential, HSE06's valence-band top lies 0.26 eV below r²SCAN+rVV10's, and its conduction-band bottom 0.21 eV above r²SCAN+rVV10's, whose gap is 1.56 eV with the supercell's settings. These values leave out spin–orbit coupling, which narrows the ground state's gap by 0.23 eV. Unless it is said below, a deep level stays put while those edges move, so its depth changes by that edge's shift.", "The level (0/−1) is shallow: no deeper state of its hole was found by a search that began in PBEsol, and a hydrogen-like model with a calculated band mass of 0.35 free-electron masses binds it by roughly 0.045 eV.", "At a charge of −1, it has 2 Zn at 1.94 Å and 2 Cd at 2.20 Å, where Se had 2 Zn at 2.45 Å and 2 Cd at 2.65 Å.", "These energies put the crystal 13 meV per atom above its competing phases of other formulas, which is within the functional's error, so it is taken as level with them, which narrows the chemical potentials' range or fixes them.", "With the Fermi level at the valence-band top, the formation energy is 4.26 eV at a charge of +1. By these runs that charge is never stable, and in a larger cell the defect may not keep it."]}, "run_times": {"this_property": ["Our DFT code, r²SCAN single point, 2 runs (10 atoms): 8 s (36 k-points) and 19 s (200 k-points) on 4 vCPUs (AMD EPYC 9R45).", "Our DFT code, r²SCAN single point with band energies, 2 runs (10 atoms, 36 k-points): 14 s (bands at 4 k-points) and 42 s (bands at 60 k-points) on 4 vCPUs (Intel Xeon).", "Our DFT code, HSE06 single point (10 atoms, 48 k-points): 87 s on 16 vCPUs (AMD EPYC).", "Our DFT code, r²SCAN single point with band energies (10 atoms, 100 k-points, bands at 4 k-points): 13 s on 4 vCPUs (AMD EPYC).", "Our DFT code, r²SCAN DFPT Γ-point phonons, permittivity and Born charges with their ground state (10 atoms, 64 k-points, 432-point k-mesh for the density and further k-points of its own for the field's response): 2.0 min on 16 vCPUs (AMD EPYC).", "pydefect, finite-size charge corrections, 9 runs: 2 to 3 s each on 4 vCPUs, summing to 20 s.", "Its runs, timed or not, include those on the perfect crystal, and any on an element, but not those behind its hull of competing phases."]}}